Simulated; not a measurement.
{"formula": "SrSi7N10", "space_group": "Pc", "property": "point defect", "of": {"defect": "N on Si's site", "site": ["Si", "2a", 0.6548, 0.3805, 0.2811]}, "method": {"name": "HSE06 supercell at one k-point, with the atoms held where r²SCAN left them after a search in PBEsol, and corrected for its size", "program": "VASP 6.6.1, with our DFT code for the band gap and the permittivities, and pydefect 0.10.1 for the correction"}, "notes": ["Only the nearest neighbours are listed, so longer bonds may be left out.", "The remaining notes are on the crystal's structure and ground state.", "The gap in r²SCAN is typically 20 to 30% too narrow, by our tests."], "caution": "Some of these results are doubtful; see the notes after them.", "values": {"host_band_gap_eV": 5.32, "stable_charges": [1, 0, -1, -2, -3], "further_charges_may_be_stable": true, "transition_levels": [{"charges": "+1/0", "above_valence_band_eV": 1.33, "below_conduction_band_eV": 3.99}, {"charges": "0/-1", "above_valence_band_eV": 2.55, "below_conduction_band_eV": 2.78}, {"charges": "-1/-2", "above_valence_band_eV": 3.38, "below_conduction_band_eV": 1.94}, {"charges": "-2/-3", "above_valence_band_eV": 3.66, "below_conduction_band_eV": 1.66}]}, "structure": {"cell": {"a": 6.835, "b": 6.729, "c": 9.61, "beta": 106.11}, "sites": [["Sr", "2a", 0.005, 0.0507, 0.0054], ["Si", "2a", 0.1015, 0.3761, 0.3556], ["Si", "2a", 0.2852, 0.3654, 0.6721], ["Si", "2a", 0.4121, 0.0258, 0.3372], ["Si", "2a", 0.467, 0.3708, 0.9773], ["Si", "2a", 0.5972, 0.0267, 0.649], ["Si", "2a", 0.6548, 0.3805, 0.2811], ["Si", "2a", 0.8419, 0.395, 0.5913], ["N", "2a", 0.0635, 0.3821, 0.532], ["N", "2a", 0.2037, 0.156, 0.3335], ["N", "2a", 0.2471, 0.416, 0.8405], ["N", "2a", 0.3827, 0.1317, 0.6879], ["N", "2a", 0.4524, 0.4619, 0.1411], ["N", "2a", 0.5043, 0.1175, 0.9931], ["N", "2a", 0.6319, 0.1298, 0.3006], ["N", "2a", 0.6644, 0.4986, 0.4406], ["N", "2a", 0.7952, 0.1659, 0.6437], ["N", "2a", 0.872, 0.422, 0.2263]], "relaxed_in": "r²SCAN", "starting_structure": "a calculated one from the Materials Project"}, "ground_state": {"method": "r²SCAN", "program": "our DFT code", "energy_above_hull_meV_per_atom": 16, "magnetic_order": "none"}, "notes_on_the_results": {"notes": ["Charges from +1 to −3 were calculated, in a supercell of 72 atoms whose images lie 9.6 Å apart. There, at one mean-value k-point, away from Γ, VASP relaxed 22 defect structures with PBEsol, and then, with r²SCAN, the best at each charge that the defect held. A relaxation stops, often at its first step in the second functional, once it is predicted to gain under 4 meV more in the first or 8 meV in the second, and that gain is counted. One that runs out of steps may have up to 50 meV left. The size correction (after Kumagai and Oba) uses a static permittivity of 9 to 25 by axis. Of three sites it is on the one that is lowest at a charge of +1, by 0.29 and 0.48 eV in PBEsol. Its other charges were started only there, and on another site its levels may differ. Of the seven sites that Si has, only three were calculated.", "VASP then ran HSE06 on five of the defect's structures and on the perfect cell, with the atoms held. Those are the states that were stable in r²SCAN or might become so, and the hybrid hasn't tested any other charge. The valence-band top is the perfect cell's highest level, moved by r²SCAN's step from its k-point to the true top, and the gap of 5.3 eV is HSE06's by our DFT code.", "As the Fermi level rises through the gap, the defect's charge seems to go from +1 to 0, then −1, then −2, then −3. (+1/0) lies 1.33 eV above the valence-band top and 3.99 eV below the conduction-band bottom. (0/−1) lies 2.55 eV above the valence-band top and 2.78 eV below the conduction-band bottom. (−1/−2) lies 3.38 eV above the valence-band top and 1.94 eV below the conduction-band bottom. (−2/−3) lies 3.66 eV above the valence-band top and 1.66 eV below the conduction-band bottom.", "Counting from the valence-band top, the study from r²SCAN's energies, in the same gap, has (+1/0) at 1.32 eV; (0/−1) at 2.64 eV; (−1/−2) at 3.17 eV; (−2/−3) at 3.76 eV.", "At a charge of +1, it has 4 N at 1.49 to 1.53 Å, where Si had 4 N at 1.72 Å. At a charge of 0, with one unpaired electron and 60% of the atoms' spin on one N, it has 3 N at 1.38 to 1.42 Å, where Si had 4 N at 1.72 Å (of which 1 N is now 2.54 Å away), and lies 0.5 Å off the site. At a charge of −1, it has 3 N at 1.42 to 1.52 Å, where Si had 4 N at 1.72 Å (of which 1 N is now 2.60 Å away), and lies 0.3 Å off the site, and one N atom has moved 0.7 Å away from the defect's site. At a charge of −2, with one unpaired electron and 81% of the atoms' spin on two N, it has 2 N at 1.36 to 1.44 Å, where Si had 4 N at 1.72 Å (of which 2 N are now 2.63 to 3.39 Å away), and lies 1.4 Å off the site. At a charge of −3, it has 2 N at 1.45 Å and 1 Si at 1.71 Å, where Si had 4 N at 1.72 Å (of which 2 N are now 2.80 to 3.56 Å away), and lies 1.6 Å off the site.", "At a charge of −2, HSE06 leaves a force of 0.9 eV/Å, net of any in the perfect cell, on an atom, so that state might gain up to some tenths of an eV by relaxing.", "The study in r²SCAN has these doubts, which the hybrid hasn't tested. A separate search, for the crystal's doping limits, found this defect lower, with a formation energy at the valence-band top of 10.33 eV at a charge of −1, 13.55 eV at −2, 16.35 eV at −3, 19.71 eV at −4, 24.58 eV at −5 and 36.34 eV at −7, though perhaps on another site. So a stable charge or a level may be missing or wrong here.", "HSE06 often makes so wide a gap too narrow, by a few tenths of an eV or, in the widest, by over 2 eV, so levels may lie further from one edge or both than is given, and one just inside the true gap may be missed."], "on_the_method": {"known_error": "This sort of defect wasn't checked systematically, but donors' levels deeper than 0.1 eV were 0.3 eV from measured ones on average, and anion vacancies' 0.5 eV."}}, "run_times": {"this_property": ["Our DFT code, r²SCAN single point (36 atoms, 24 k-points): 22 s on 4 vCPUs (AMD EPYC).", "Our DFT code, HSE06 single point with band energies (36 atoms, 12 k-points, bands at 1 k-point): 1.8 min on 16 vCPUs (AMD EPYC).", "Our DFT code, r²SCAN single point with band energies (36 atoms, 48 k-points, bands at 4 k-points): 13 s on 16 vCPUs (AMD EPYC).", "Our DFT code, r²SCAN DFPT Γ-point phonons, permittivity and Born charges with their ground state (36 atoms, 24 k-points, further k-points of its own for the field's response): 1.7 min on 16 vCPUs (AMD EPYC).", "pydefect, finite-size charge corrections, 27 runs: 2 to 3 s each on 4 vCPUs (AMD EPYC), summing to 70 s.", "Its runs, timed or not, include those on the perfect crystal, and the semilocal search for the defect's structures."]}}